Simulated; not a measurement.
{"formula": "KNiPaS3", "space_group": "Cmcm", "property": "Bader charges", "method": {"name": "r²SCAN, with Bader's analysis of the density", "program": "our DFT code", "known_error": "In our tests on over 100 crystals, our DFT code's and VASP's mean charges of an element differed by 0.01 e in the median, and by about 0.3 e at most, in perchlorates, where our DFT code's match a calculation with all the electrons."}, "notes": ["A Bader charge is not an oxidation state: in a salt it's usually smaller, and in an alloy it also counts how the atoms share the space.", "Our own script averages the atoms' charges, and gives any maximum of the density on a bond between two like atoms of a non-metal or metalloid to those atoms.", "The values leave out spin–orbit coupling.", "The remaining notes are on the crystal's structure and ground state.", "Few compounds of Pa have been made, so a missing competing phase is likelier than usual.", "With spin–orbit coupling a gap in r²SCAN is usually too narrow, so it needn't be nearer the real one than the gap without."], "values": {"mean_charges_e": {"K": 0.83, "Ni": 0.27, "Pa": 2.2, "S": -1.1}, "mean_basin_volumes_Å3": {"K": 20.8, "Ni": 13.2, "Pa": 18.7, "S": 28.2}}, "structure": {"cell": {"a": 3.892, "b": 14.018, "c": 10.052}, "sites": [["K", "4c", 0, 0.2583, 0.25], ["Ni", "4c", 0, 0.5276, 0.25], ["Pa", "4a", 0, 0, 0], ["S", "4c", 0, 0.9385, 0.25], ["S", "8f", 0, 0.3773, 0.5693]], "relaxed_in": "r²SCAN", "starting_structure": "a calculated one from the Alexandria database"}, "ground_state": {"method": "r²SCAN", "program": "our DFT code", "energy_above_hull_meV_per_atom": 0, "magnetic_order": "none"}, "notes_on_the_results": {"notes": ["The remaining notes are on the crystal's structure and ground state.", "At its size, the gap in r²SCAN is typically 20 to 40% too narrow, by our tests, and can be under half the real one."]}, "run_times": {"this_property": ["Our DFT code, r²SCAN single point with Bader charges (12 atoms, 144 k-points): 71 s on 4 vCPUs (Intel Xeon)."]}}